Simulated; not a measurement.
{"step": "Mo(NH2)(OH)* → Mo(NH2)* + OH*", "face": "β-Mo₂N(001)", "about": "Part of a network of reactions for the thermal atomic layer deposition of Mo2N on itself. The slab was cut from the crystal at rev-vdW-DF2's lattice (a = 4.244, c = 7.987 Å), and is 10.3 Å thick, with its lowest 67% of atoms held and Mo and N outermost. In rev-vdW-DF2 it had the lowest surface energy of 12 endings with the film's own formula, of 8 low-index faces that aren't polar, each in its smallest cell. In rev-vdW-DF2's tests of this slab with Cl, CO and an adatom, a finer k-mesh than the energies' moved an energy of adsorption by up to 0.03 eV (1.3%), a wider cell (where the site was the same) by 0.01 eV (0.4%), and more held layers by 0.01 eV (0.6%), where the percentages are of those energies' mean size. In rev-vdW-DF2 3.5% of the bulk crystal's phonon modes are imaginary, down to 125i cm⁻¹, so it may distort, though this slab didn't. By that functional's static energies this ending would take up more N wherever the film is stable, so a lone fragment here binds to a face that would probably be partly covered. Vibrations are taken on a rigid slab, so by the reduced mass the stretch of a bond to one of its N, other than H's, can be a quarter or more too low. The film is taken to be this form of the crystal, though it may grow in another, or be amorphous.", "method": "Plane-wave PAW DFT in our DFT code. rev-vdW-DF2 made the structures and vibrations, from starts that learned potentials proposed, and r²SCAN+rVV10, optB88-vdW and RPBE are single points on those structures. optB88-vdW is close kin to rev-vdW-DF2, so their agreement shows little, and RPBE has no dispersion, so it binds large fragments too weakly. A star marks what is adsorbed. Each fragment is alone in its cell on a clean face, where a film that grows is crowded and rough. Energies are electronic, with no zero-point energy unless they say so. The slab is Mo72N36, with its lowest 72 atoms held, in a cell of 1.08 nm² by 25 Å, with a dipole correction. Its k-mesh is 2×2 shifted for structures and 3×3 shifted for energies, which are extrapolated from a Gaussian smearing of 0.2 eV. Each energy had a search for lower electronic states. rev-vdW-DF2's also tested for a magnet, and the other methods have spin only where it found one. Wavenumbers are with the slab held still, so by the reduced mass the stretch of a bond to one of its atoms is too low, by up to about half where that atom is much the lighter. Reactants and products are each at their lowest found, and apart, from runs that aren't among those timed here. Atoms count as bonded within 1.22 times the sum of their covalent radii plus 0.1 Å, and hollows of different stacking aren't told apart.", "search": "The learned potential PET-MAD began 18 scans and 40 guesses with the bonds half made, and refined the lowest, which it also tried at 24 other places. Another learned potential climbed from 32 copies of the lowest tops. DFT tried 3 of the lowest paths, and a lower one may exist. Moves between sites and conformers are taken to be faster than the step. One calculator jumped between all these structures, which is the likely cause of any warning on its trajectory's energy.", "known_errors": ["Against 15 barriers of small molecules on Ru, Rh, Ir and NiAl, derived from measurements (three are those of functionals that match molecular beams, one of them RPBE), the mean absolute error was 0.41 eV (46% of the mean size) in rev-vdW-DF2, 0.50 (55%) in r²SCAN+rVV10, 0.35 (39%) in optB88-vdW and 0.16 (18%) in RPBE. On average rev-vdW-DF2 put the 7 from the gas 0.56 eV (77%) too low, the 5 splittings on the surface 0.29 eV (31%) too low and the 3 recombinations 0.28 eV (22%) too high. In rev-vdW-DF2, 29 differences between them of over 0.2 eV (0.87 on average) were 58% off, and 86% had the right sign. So rev-vdW-DF2 missed our pass mark (0.2 eV and 25%, with differences under 50% off and 85% right in sign). RPBE met it. Trends between faces are barely tested. No measured case had a halogen, a precursor or a large ligand, or was on Mo or a silicide.", "In all 26 whole reactions that were checked against tabulated enthalpies (of metal halides, carbonyls and RuO₄), all four methods put the way from the gaseous precursor to the film too far uphill, by a mean 1.6 to 1.9 eV a molecule (47% to 57% of the mean size). Their spread doesn't show this error, and how it's shared among the steps is unknown.", "A random 162 steps were searched again on PET-MAD alone, about three times as hard and from another seed. In rev-vdW-DF2 its top was over 0.1 eV lower (about 14% of a typical barrier) in 24, and that much higher in 11. Only 10 of the lower ones were converged saddles that lead to the products, and those were at most 0.5 eV lower.", "As a test of the program alone, VASP made r²SCAN+rVV10 single points on the same structures for 1099 steps of smaller fragments without spin. Its barriers differed from our DFT code's by a mean 0.004 eV (0.6% of their mean size), and by at most 0.03."], "outcome": "The top is a saddle that was converged on DFT's forces, with a negative curvature along its mode. DFT relaxations from its two sides gave the structures before and after it. Those could stop at 0.05 eV/Å, so either may be a shelf and no true minimum.", "reaction_energy_eV": {"rev-vdW-DF2": 1.08, "r²SCAN+rVV10": 1.05, "optB88-vdW": 1.13, "RPBE": 1.2, "range": "0.15 eV, 13% of their mean size (0.08 eV without RPBE)", "signs": "agree"}, "in_rev-vdW-DF2": {"apart": {"Mo(NH2)(OH)*": "Mo to 4 Mo; N to 1 Mo; O to 1 Mo", "Mo(NH2)*": "Mo to 5 Mo and 1 N; N to 1 Mo", "OH*": "O to 2 Mo"}, "along_the_path": {"before": {"eV_against_the_top_on_the_structures_mesh": -0.54, "parting_Mo1–O5_Å": 2.08, "bonded": "Mo to 5 Mo; N to 1 Mo; O to 1 Mo"}, "top": {"eV_against_the_top_on_the_structures_mesh": 0.0, "parting_Mo1–O5_Å": 2.52, "bonded": "Mo to 5 Mo and 1 N; N to 1 Mo; O to 1 Mo"}, "after": {"eV_against_the_top_on_the_structures_mesh": -0.37, "parting_Mo1–O5_Å": 3.53, "bonded": "Mo to 5 Mo; N to 1 Mo; O to 2 Mo"}}, "at_the_top": {"bonds_to_the_slab_Å": {"Mo1–Mo(s)": [2.34, 2.53, 2.69, 2.95, 3.15], "Mo1–N(s)": [2.54], "N2–Mo(s)": [2.18], "O5–Mo(s)": [2.17]}, "own_bonds_Å": {"Mo1–N2": 2.12, "N2–H3": 1.03, "N2–H4": 1.02, "Mo1–O5": 2.52, "O5–H6": 0.98}, "bader_charge_e": -0.54, "bader_charges_e": {"Mo1": 0.58, "N2": -1.19, "H3": 0.35, "H4": 0.36, "O5": -1.15, "H6": 0.51}, "work_function_eV": {"clean": 4.15, "with_it": 3.78}, "d_band_centre_of_the_bonded_atoms_when_clean_eV": -0.33, "largest_move_of_a_slab_atom_Å": 0.37, "wavenumbers_cm-1": "174i 107 142 174 199 220 342 401 509 612 624 681 695 717 1496 3329 3422 3584"}}, "doubts": ["Some of these results are doubtful; see the notes after them."], "notes_on_the_results": {"doubts": ["Mo(NH2)(OH)* had the program's warning on its electronic state: density in vacuum.", "The top had the program's warning on its electronic state: density in vacuum."]}, "run_times": ["a search for a fragment's poses with the learned potential PET-MAD (114 atoms): 942 s on 16 vCPUs (AMD EPYC).", "a search for a step's saddles with the learned potential PET-MAD (114 atoms): 1,744 s on 16 vCPUs (Intel Xeon).", "rev-vdW-DF2 search for a saddle and its ends in our DFT code, with the learned potential PET-MAD choosing the steps, 2 runs (114 atoms): 494 to 7,190 s each on 16 vCPUs (AMD EPYC, Intel Xeon).", "rev-vdW-DF2 relaxation of a slab in our DFT code (108 atoms): 56 s on 16 vCPUs (AMD EPYC).", "rev-vdW-DF2 single point on a slab in our DFT code, with a search for lower electronic states, 3 runs (108 to 114 atoms): 35 to 1,146 s each on 16 vCPUs (AMD EPYC, Intel Xeon).", "r²SCAN+rVV10 single point on a slab in our DFT code, with a search for lower electronic states, 2 runs (108 to 114 atoms): 332 to 349 s each on 16 vCPUs (Intel Xeon).", "optB88-vdW single point on a slab in our DFT code, with a search for lower electronic states, 2 runs (108 to 114 atoms): 69 to 247 s each on 16 vCPUs (AMD EPYC, Intel Xeon).", "RPBE single point on a slab in our DFT code, with a search for lower electronic states, 2 runs (108 to 114 atoms): 180 to 184 s each on 16 vCPUs (Intel Xeon).", "searches for saddles and their ends with a learned potential, and not DFT (114 atoms): 30 s on one shared H100.", "rev-vdW-DF2 force constants of an adsorbate by finite differences in our DFT code (114 atoms): 735 s on 16 vCPUs (AMD EPYC)."]}